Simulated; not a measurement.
{"material": "Zr₂Si on ZnO(10-10)", "family": "contacts to zinc oxide and gallium oxide", "design": {"semiconductor": "ZnO", "face": "(10-10)", "contact": "Zr2Si"}, "name": "Zr₂Si on ZnO(10-10)", "semiconductor": "ZnO", "semiconductor_face": "(10-10)", "contact": "Zr2Si", "contact_structure": "relaxed from COD 2310931", "contact_space_group": "I4/mcm", "spin": "none, so any magnetic order is left out", "terminating_element": null, "segregated_element": null, "method": "Periodic cells of alternating semiconductor and contact, each with two interfaces and its own orientation of the contact, which takes the strain. The learned potential PET-MAD chose each cell's endings and arrangement. Our DFT code then relaxed all but the semiconductor's middle in r²SCAN (PAW, 480 eV). A barrier joins r²SCAN's Fermi level to the bulk's HSE06 band edges through the electrostatic potential in that middle, with spin–orbit coupling in the valence edge. It and the interface energy are means of the cell's two interfaces. The interface energy is against the bulk semiconductor and the strained contact, whose strain energy is the learned potential's, at the chemical potentials given, and against the pure element for any added atoms. A relaxation has settled once its forces are under 0.12 eV/Å and the next step promises under 0.03 eV, or once they are under 0.35 eV/Å and two steps have gained under 0.03 eV.", "check_against_measurements": {"summary": "This method failed its comparison with measurements on such contacts. Against published electron barriers of 28 contacts on ZnO and β-Ga₂O₃, it was 0.57 eV off (root mean square), and 0.28 eV too low on average. The difference between two contacts was 0.75 eV off, which is worse than the 0.25 eV of predicting none, as it makes barriers vary with the metal far more than measured ones do. Compounds and interface energies are unchecked. That comparison came before the search was made to favour stoichiometric faces, and a rerun of most of its cases was still worse than predicting none. The calculated gaps of ZnO and β-Ga₂O₃ are only 2.50 and 4.19 eV, against a measured 3.35 (as quoted in Allen's thesis, University of Canterbury, 2008) and 4.88 (as quoted by Mock et al., Physical Review B 96, 245205, 2017), so hole barriers are probably too low. So these values are this method's, and aren't known to be a real contact's.", "properties": {}}, "notes": ["every interface is clean and at 0 K; the search lets the outer 3 to 4 Å of each crystal mix, which for a reactive metal can take up most or all of the contact, as that may be only 11 Å thick", "the search is short and can miss the lowest arrangement, and the barriers have no image lowering or band bending", "the k-mesh is shifted to leave out the zone's centre, so states at a band's very edge aren't sampled; a negative barrier means that the Fermi level lies in the band, and its size is rough", "VASP supplied the band edges' small steps from the k-mesh to the true extrema, and the spin–orbit shift"], "caution": "Some of these results are doubtful; see the notes after them.", "electron_barrier_eV": -0.4, "hole_barrier_eV": 2.9, "hse06_band_gap_eV": 2.5, "interface_energy_J_per_m2": -4.09, "values_are": "means over the cells", "cells_without_a_result": 0, "barrier_standard_error_eV": 0.52, "barrier_standard_error_is": "from the difference between a cell's two interfaces", "chemical_potentials_against_the_elements_eV": {"Zn": -1.64, "O": -1.64, "Zr": -0.63, "Si": -1.25}, "cells": [{"contact_face": "(100)", "contact_strains_percent": [-1.3, -2.3], "area_angstrom2": 33.8, "formula": "O33Si6Zn26Zr15", "electron_barrier_eV": -0.4, "hole_barrier_eV": 2.9, "interface_energy_J_per_m2": -4.09, "rough_electron_barriers_at_the_semiconductors_upper_and_lower_faces_from_the_field_in_its_middle_eV": [0.11, -0.92], "k_mesh": [6, 4, 1], "largest_force_eV_per_angstrom": 0.119, "relaxation_settled": true, "thickest_mixed_layer_angstrom": 2.0, "contact_atoms": 21, "contact_atoms_over_3.6_angstrom_from_the_semiconductors": 7, "structure_from_the_learned_potential": {"lattice_angstrom": [[0.0, 5.226, 0.0], [-6.478, 0.0, 0.0], [1.353, 2.433, 31.942]], "species": ["Si", "Si", "O", "O", "Zr", "Zr", "Zr", "O", "O", "O", "O", "Zn", "Zn", "Zn", "O", "O", "Zn", "O", "O", "Zn", "Zn", "Zn", "O", "Zn", "O", "Zn", "O", "Zn", "O", "Zn", "O", "Zn", "O", "Zn", "O", "Zn", "O", "Zn", "O", "Zn", "O", "Zn", "O", "Zn", "O", "Zn", "O", "Zn", "O", "Zn", "O", "Zn", "O", "O", "Zn", "Zn", "O", "Zn", "O", "Zn", "O", "O", "O", "Zr", "O", "Zr", "Zr", "Zr", "Si", "Si", "Zr", "Zr", "Zr", "Zr", "Si", "Si", "Zr", "Zr", "Zr", "Zr"], "cartesian_positions_angstrom": [[-2.135, 3.969, -13.2], [-2.127, 1.235, -13.154], [-5.136, 3.875, -12.827], [-5.18, 1.267, -12.676], [-0.114, 2.635, -11.878], [-4.788, 5.093, -11.203], [-1.591, 5.128, -10.754], [-4.909, 3.229, -10.25], [-6.38, 0.92, -10.166], [-1.45, 3.195, -10.078], [-3.309, 0.49, -9.602], [-3.242, 2.525, -9.466], [-6.322, 2.543, -9.041], [-3.266, 5.13, -7.622], [-3.245, 3.152, -7.592], [-6.459, 3.182, -7.296], [-0.011, 5.102, -7.114], [-1.7, 0.572, -6.605], [-4.802, 0.574, -6.584], [-1.703, 2.552, -6.512], [-4.755, 2.547, -6.476], [-4.844, -0.007, -4.615], [-4.851, 3.249, -4.68], [-1.636, -0.009, -4.626], [-1.625, 3.244, -4.699], [0.0, 2.62, -3.74], [0.0, 0.64, -3.74], [-3.239, 2.62, -3.74], [-3.239, 0.64, -3.74], [-3.239, 0.008, -1.87], [-3.239, 3.253, -1.87], [0.0, 0.008, -1.87], [0.0, 3.253, -1.87], [-4.858, 2.62, -0.935], [-4.858, 0.64, -0.935], [-1.619, 2.62, -0.935], [-1.619, 0.64, -0.935], [-1.619, 0.008, 0.935], [-1.619, 3.253, 0.935], [-4.858, 0.008, 0.935], [-4.858, 3.253, 0.935], [-3.239, 2.62, 1.87], [-3.239, 0.64, 1.87], [0.0, 2.62, 1.87], [0.0, 0.64, 1.87], [0.0, 0.008, 3.74], [0.0, 3.253, 3.74], [-3.239, 0.008, 3.74], [-3.239, 3.253, 3.74], [-1.628, 2.61, 4.65], [-1.608, 0.633, 4.685], [-4.854, 2.595, 4.594], [-4.864, 0.628, 4.696], [-4.898, 3.276, 6.464], [-1.659, 5.209, 6.538], [-4.757, 0.015, 6.569], [-1.655, 3.228, 6.583], [-6.462, 2.474, 7.22], [-3.184, 0.724, 7.415], [-3.367, 2.625, 7.414], [-6.474, 0.508, 7.577], [-6.38, 3.045, 9.147], [-3.545, 3.366, 9.432], [-6.323, 5.075, 9.581], [-4.581, 0.811, 9.747], [-1.785, 2.478, 9.903], [-3.084, 5.049, 10.844], [-5.017, 2.484, 10.91], [-0.775, 1.084, 12.021], [-0.805, 3.773, 12.066], [-5.028, 4.992, 13.172], [-3.011, 2.386, 13.142], [-1.798, 5.021, 14.336], [-6.224, 2.397, 14.314], [-4.018, 3.69, 15.453], [-4.018, 1.102, 15.458], [-1.71, 2.407, 16.396], [-6.267, 5.015, 16.494], [-4.929, 2.42, 17.83], [-3.003, 4.98, 17.677]]}, "structure_relaxed_in_r2scan": {"lattice_angstrom": [[0.0, 5.226, 0.0], [-6.478, 0.0, 0.0], [1.284, 2.425, 31.94]], "species": ["Si", "Si", "O", "O", "Zr", "Zr", "Zr", "O", "O", "O", "O", "Zn", "Zn", "Zn", "O", "O", "Zn", "O", "O", "Zn", "Zn", "Zn", "O", "Zn", "O", "Zn", "O", "Zn", "O", "Zn", "O", "Zn", "O", "Zn", "O", "Zn", "O", "Zn", "O", "Zn", "O", "Zn", "O", "Zn", "O", "Zn", "O", "Zn", "O", "Zn", "O", "Zn", "O", "O", "Zn", "Zn", "O", "Zn", "O", "Zn", "O", "O", "O", "Zr", "O", "Zr", "Zr", "Zr", "Si", "Si", "Zr", "Zr", "Zr", "Zr", "Si", "Si", "Zr", "Zr", "Zr", "Zr"], "cartesian_positions_angstrom": [[-2.059, 3.986, -13.289], [-2.056, 1.23, -13.244], [-5.143, 3.868, -12.84], [-5.158, 1.297, -12.653], [-0.147, 2.634, -11.906], [-4.778, 5.073, -11.22], [-1.616, 5.147, -10.814], [-4.933, 3.246, -10.25], [-6.388, 0.945, -10.271], [-1.469, 3.176, -10.147], [-3.298, 0.474, -9.634], [-3.256, 2.514, -9.465], [-6.349, 2.531, -9.055], [-3.274, 5.128, -7.627], [-3.246, 3.152, -7.607], [-6.467, 3.189, -7.316], [-0.009, 5.124, -7.166], [-1.704, 0.578, -6.618], [-4.805, 0.583, -6.59], [-1.704, 2.557, -6.51], [-4.766, 2.557, -6.481], [-4.844, -0.002, -4.639], [-4.851, 3.25, -4.672], [-1.637, -0.002, -4.652], [-1.626, 3.246, -4.688], [0.0, 2.62, -3.74], [0.0, 0.64, -3.74], [-3.239, 2.62, -3.74], [-3.239, 0.64, -3.74], [-3.239, 0.008, -1.87], [-3.239, 3.253, -1.87], [0.0, 0.008, -1.87], [0.0, 3.253, -1.87], [-4.858, 2.62, -0.935], [-4.858, 0.64, -0.935], [-1.619, 2.62, -0.935], [-1.619, 0.64, -0.935], [-1.619, 0.008, 0.935], [-1.619, 3.253, 0.935], [-4.858, 0.008, 0.935], [-4.858, 3.253, 0.935], [-3.239, 2.62, 1.87], [-3.239, 0.64, 1.87], [0.0, 2.62, 1.87], [0.0, 0.64, 1.87], [0.0, 0.008, 3.74], [0.0, 3.253, 3.74], [-3.239, 0.008, 3.74], [-3.239, 3.253, 3.74], [-1.63, 2.609, 4.671], [-1.604, 0.631, 4.675], [-4.854, 2.6, 4.614], [-4.866, 0.631, 4.676], [-4.914, 3.276, 6.469], [-1.645, 5.21, 6.562], [-4.773, 0.024, 6.568], [-1.66, 3.228, 6.577], [-6.474, 2.472, 7.259], [-3.192, 0.75, 7.349], [-3.374, 2.645, 7.45], [-6.462, 0.503, 7.574], [-6.438, 3.032, 9.168], [-3.558, 3.366, 9.418], [-6.298, 5.066, 9.615], [-4.561, 0.822, 9.766], [-1.821, 2.478, 9.955], [-3.064, 5.054, 10.888], [-5.012, 2.486, 10.958], [-0.762, 1.082, 12.051], [-0.784, 3.792, 12.089], [-5.019, 5.004, 13.173], [-2.984, 2.401, 13.148], [-1.781, 5.029, 14.339], [-6.192, 2.409, 14.33], [-3.999, 3.71, 15.445], [-3.995, 1.108, 15.456], [-1.709, 2.433, 16.368], [-6.244, 5.027, 16.433], [-4.939, 2.436, 17.766], [-3.018, 4.967, 17.708]]}}], "notes_on_the_results": {"known_limit": "This design's search didn't favour stoichiometric faces.", "notes": ["in cell 1 one or more of the contact's atoms have at least four O neighbours, as in their oxide, which the mixed layer's thickness can miss; the barrier is that of this reacted interface", "in cell 1 the two interfaces together hold much more O than the semiconductor's formula gives, as the search could add and remove atoms; a real contact with less O to draw on could have another barrier", "the chemical potentials given are in the middle of the range that the two crystals allow; the search could add or remove atoms at those, as if from a reservoir, and the interface energy includes what that gained; had the two crystals been their only source, with pure elements left over, the same cells would give about −0.9 J/m², or less if those elements reacted in turn", "at electron barriers under 0.37 eV the Fermi level is inside r²SCAN's own conduction band, whose electrons may hold the barrier up", "in its cell the two crystals have mixed, so the interface isn't abrupt: the barrier there is that of the mixed layer found, and not of the contact's own crystal and face, and the interface energy includes the heat of that reaction, as far as this thin cell and short search let it go"]}, "run_times": ["structure search with the learned potential PET-MAD, 4 runs (80 to 129 atoms): 402 to 755 s each on 16 vCPUs (AMD EPYC).", "r²SCAN relaxation in our DFT code (80 atoms): 45 s on 16 vCPUs (AMD EPYC).", "r²SCAN single point in our DFT code (80 atoms): 272 s on 16 vCPUs (Intel Xeon)."]}